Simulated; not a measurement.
{"formula": "La6Ir2AuTe3", "space_group": "C2/m", "property": "Mössbauer parameters", "of": {"nucleus": "197Au"}, "method": {"name": "r²SCAN+rVV10", "program": "dft", "known_error": "Those of linear gold(I) were 11 to 38% too small, and those of square-planar gold(III) up to 1.9 mm/s off, most of all where the measured one is near zero."}, "notes": ["Spin–orbit coupling is left out, which can move the gradients at and beside Ir, Au and Te. In our tests it moved some heavy elements' by next to nothing, and Bi's in Bi₂Se₃ by over half.", "The line was fitted to shifts from −1.47 to +2.45 mm/s, so one outside that range may be further off."], "values": {"sites": {"Au": {"isomer_shift_mm_per_s": null, "quadrupole_splitting_mm_per_s": 0.69, "Vzz_1e21_V_per_m2": 6.18, "asymmetry": 0.55, "Vzz_axis": "at 47° to its shortest bond (to La)"}}}, "structure": {"cell": {"a": 7.458, "b": 12.919, "c": 8.063, "beta": 108.01}, "sites": [["La", "4i", 0.2837, 0, 0.7898], ["La", "8j", 0.2481, 0.1772, 0.2152], ["Ir", "4g", 0, 0.3325, 0], ["Au", "2a", 0, 0, 0], ["Te", "2d", 0, 0.5, 0.5], ["Te", "4h", 0, 0.1602, 0.5]], "relaxed_in": "r²SCAN+rVV10", "starting_structure": "a calculated one from the Alexandria database"}, "ground_state": {"method": "r²SCAN+rVV10", "program": "dft", "energy_above_hull_meV_per_atom": 38, "magnetic_order": "none"}, "notes_on_the_results": {"notes": ["The parameters are for atoms at rest. Velocities are for the γ ray of 77.3 keV. The splitting has the sign of eQVzz, for the ground level's tabulated quadrupole moment Q of +547 mb (Stone, IAEA, INDC(NDS)-0833, 2021).", "At Au the isomer shift comes out as +9.14 mm/s.", "At Au, a coarser mesh of k-points changes the quadrupole splitting by 0.04 mm/s.", "By Löwdin's projections in the DFT code, Au's d orbitals hold 9.61 electrons, and dxy + dx²−y² − (dxz + dyz)/2 − dz² is −0.02, with z along the axis of Vzz. These counts move charge from anions to cations, so they compare only between sites with like neighbours, and to about 0.03 electron. A positive imbalance makes Vzz more positive, but uneven p orbitals, which aren't counted, often outweigh it.", "The isomer shift is against a source in Pt, from the density at the nucleus by a straight line that is fitted to the measured shifts of 12 sites. It misses those by nearly a fifth of their range, so the shift isn't given as a value."]}, "run_times": {"this_property": ["r²SCAN+rVV10 single point with electric field gradients (12 atoms, 567 k-points): 78 s on 16 vCPUs (Intel Xeon).", "r²SCAN+rVV10 single point with electric field gradients on a coarser k-mesh as a check (12 atoms, 240 k-points): 69 s on 4 vCPUs (Intel Xeon).", "r²SCAN+rVV10 single point (12 atoms, 240 k-points): 41 s on 16 vCPUs (AMD EPYC).", "Together these used 36 vCPU-minutes."]}}